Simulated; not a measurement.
{"formula": "Zr5Si2Sb2", "space_group": "Cmce", "property": "Bader charges", "method": {"name": "r²SCAN, with Bader's analysis of the density", "program": "our DFT code", "known_error": "In our tests on over 100 crystals, our DFT code's and VASP's mean charges of an element differed by 0.01 e in the median, and by about 0.3 e at most, in perchlorates, where our DFT code's match a calculation with all the electrons."}, "notes": ["Sites are numbered by element in the order of the structure's list, and are given only where an element's atoms differ by 0.05 e or more.", "A Bader charge is not an oxidation state: in a salt it's usually smaller, and in an alloy it also counts how the atoms share the space.", "Our own script averages the atoms' charges, and gives any maximum of the density on a bond between two like atoms of a non-metal or metalloid to those atoms.", "Electrons between the atoms, as in an electride, count as an atom's unless the density has a maximum there.", "The values leave out spin–orbit coupling."], "values": {"mean_charges_e": {"Zr": 1.3, "Si": -1.71, "Sb": -1.54}, "charges_of_unlike_sites_e": {"Zr1": 1.1, "Zr2": 1.35}, "mean_basin_volumes_Å3": {"Zr": 15.9, "Si": 22.6, "Sb": 31.7}}, "structure": {"cell": {"a": 14.262, "b": 7.301, "c": 7.233}, "sites": [["Zr", "4a", 0, 0, 0], ["Zr", "16g", 0.1243, 0.1661, 0.3309], ["Si", "8f", 0, 0.1237, 0.6231], ["Sb", "8d", 0.2081, 0, 0]], "relaxed_in": "r²SCAN", "starting_structure": "a calculated one from the Alexandria database"}, "ground_state": {"method": "r²SCAN", "program": "our DFT code", "energy_above_hull_meV_per_atom": 0, "magnetic_order": "none"}, "run_times": {"this_property": ["Our DFT code, r²SCAN single point with Bader charges (18 atoms, 256 k-points): 26 s on 16 vCPUs (AMD EPYC)."]}}